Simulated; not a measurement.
{"formula": "Cd3VCl8", "space_group": "R-3m", "property": "magnetic ground state among collinear orders", "method": {"name": "r²SCAN+U+rVV10 (U = 1 eV on V)", "program": "dft", "known_error": "On oxides and halides with a U in our tests, it told rightly whether a magnet has a net moment or is an antiferromagnet in 158 of 184, missed measured ordered moments by 0.3 μB on average, and gave an order to 10 of 11 that really have none. Its competing phases and elements may have used any of our builds. Put on one zero, their energies agreed within 0.13 meV per atom in nine of ten, but about one magnetic run in fifty ended in another state."}, "notes": ["The moments are spins alone, and a site's is that within a sphere whose radius is about 0.4 of its atom's shortest bond.", "In our tests on five chlorides and bromides, the gap in r²SCAN with a U was up to 1.5 eV too narrow."], "caution": "Some of these results are doubtful; see the notes after them.", "structure": {"cell": {"a": 7.573, "c": 17.41}, "sites": [["Cd", "9d", 0.5, 0, 0.5], ["V", "3b", 0, 0, 0.5], ["Cl", "6c", 0, 0, 0.2494], ["Cl", "18h", 0.1592, 0.8408, 0.5806]], "relaxed_in": "r²SCAN+U+rVV10 (U = 1 eV on V)", "starting_structure": "a calculated one from the Alexandria database"}, "values": {"magnetic_order": "antiferromagnetic", "kind_of_order_is_decided_in_this_method": true, "net_moment_μB_per_formula_unit": 0.0, "site_moments_μB": {"V": [2.5, -2.5]}, "list_of_orders": [{"order": "the ground state's order (spins opposed in 2/3 of the V–V pairs at 7.27 Å)", "energy_meV_per_magnetic_atom": -1.2}, {"order": "spins opposed in 1/3 of the V–V pairs at 7.27 Å", "energy_meV_per_magnetic_atom": -1.1}, {"order": "spins opposed in all of the V–V pairs at 7.27 Å", "energy_meV_per_magnetic_atom": -0.2}, {"order": "parallel spins", "energy_meV_per_magnetic_atom": 0}]}, "ground_state": {"method": "r²SCAN+U+rVV10", "program": "dft", "energy_above_hull_meV_per_atom": 5}, "notes_on_the_results": {"notes": ["By their coarse meshes of k-points, the list's energies can be several meV off.", "Spins are opposed in 2/3 of the V–V pairs at 7.27 Å and in 2/3 at 7.57 Å. The spins form alternating (012) layers, 5.2 Å apart. With its spins parallel, the net moment is 3.00 μB per formula unit, which counts the spin outside the spheres too. The spins lie 7.3 Å or more apart and hardly couple, so they would be paramagnetic at all but the lowest temperatures.", "This is the lowest state found from nine collinear starts. The list's distances and energies, per V, are from rougher runs with fewer k-points, on the structure relaxed from parallel spins. With the full k-points, and relaxed only where that promised a gain, this state lies 1.2 meV per V below parallel spins. Relaxing this order promised next to no gain, so its structure is the one to which the parallel start relaxed. The list leaves out the state without moments, which lies at +3006."]}}